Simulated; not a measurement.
{"formula": "CdZn(SeCN)4", "space_group": "I-4", "property": "electric field gradients and quadrupole couplings", "method": {"name": "r²SCAN", "program": "dft", "known_error": "In our tests on 74 crystals, 83 quadrupole couplings of various elements lay typically 10% from the measured ones, and within 25% four times in five, though small ones can be far off."}, "notes": ["The gradients are for atoms at rest. Vzz is the tensor's principal value of largest size. A coupling is the size of eQVzz/h, for the isotope's tabulated quadrupole moment Q (Stone, IAEA, INDC(NDS)-0833, 2021).", "The remaining notes are on the crystal's structure and ground state.", "The gap in r²SCAN is typically 20 to 30% too narrow, by our tests."], "structure": {"cell": {"a": 11.307, "c": 4.833}, "sites": [["Cd", "2a", 0, 0, 0], ["Zn", "2c", 0, 0.5, 0.25], ["C", "8g", 0.0686, 0.283, 0.8901], ["N", "8g", 0.0408, 0.365, 0.0195], ["Se", "8g", 0.1151, 0.1587, 0.6856]], "relaxed_in": "r²SCAN", "starting_structure": "a measured one from the Crystallography Open Database"}, "values": {"sites": {"Cd": {"Vzz_1e21_V_per_m2": 1.63, "asymmetry": 0.0}, "Zn": {"Vzz_1e21_V_per_m2": 0.19, "asymmetry": 0.0, "isotope": "67Zn", "quadrupole_coupling_size_MHz": 0.56, "highest_NQR_line_MHz": 0.168}, "C": {"Vzz_1e21_V_per_m2": -3.43, "asymmetry": 0.03}, "N": {"Vzz_1e21_V_per_m2": -3.07, "asymmetry": 0.46, "Vzz_axis": "towards a neighbouring C", "isotope": "14N", "quadrupole_coupling_size_MHz": 1.52, "highest_NQR_line_MHz": 1.31}, "Se": {"Vzz_1e21_V_per_m2": 55.0, "asymmetry": 0.45}}}, "ground_state": {"method": "r²SCAN", "program": "dft", "energy_above_hull_meV_per_atom": 346, "magnetic_order": "none"}, "notes_on_the_results": {"notes": ["By Löwdin's projections, N's p orbital along the axis of Vzz holds 1.48 electrons, and the two across it 1.25 each on average. These counts move charge from anions to cations, so they compare only between sites with like neighbours, and to about 0.03 electron. In our tests such counts followed large changes of a gradient, but not always those of about 10%."]}, "run_times": {"this_property": ["r²SCAN single point with electric field gradients (14 atoms, 160 k-points): 23 s on 4 vCPUs (AMD EPYC).", "r²SCAN single point (14 atoms, 160 k-points): 32 s on 4 vCPUs (AMD EPYC).", "Together these used 3.7 vCPU-minutes."]}}